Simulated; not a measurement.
{"formula": "Cs4CrS4", "space_group": "P4_2/nmc", "property": "Bader charges", "method": {"name": "r²SCAN+rVV10, with Bader's analysis of the density", "program": "our DFT code", "known_error": "In our tests on over 100 crystals, our DFT code's and VASP's mean charges of an element differed by 0.01 e in the median, and by about 0.3 e at most, in perchlorates, where our DFT code's match a calculation with all the electrons."}, "notes": ["A Bader charge is not an oxidation state: in a salt it's usually smaller, and in an alloy it also counts how the atoms share the space.", "Our own script averages the atoms' charges, and gives any maximum of the density on a bond between two like atoms of a non-metal or metalloid to those atoms.", "The remaining notes are on the crystal's structure and ground state.", "Without a U, the gap in r²SCAN+rVV10 of a compound with moments on an open d shell can be several times too narrow.", "r²SCAN+rVV10 can choose the wrong magnetic order, or give one to a crystal that really has none."], "caution": "The crystal's structure or ground state is in some doubt; see the notes after the results.", "structure": {"origin_choice": 2, "cell": {"a": 9.44, "c": 7.169}, "sites": [["Cs", "8g", 0.25, 0.0335, 0.6062], ["Cr", "2a", 0.75, 0.25, 0.75], ["S", "8g", 0.25, 0.5566, 0.08]], "relaxed_in": "r²SCAN+rVV10", "starting_structure": "a calculated one from the Alexandria database"}, "values": {"mean_charges_e": {"Cs": 0.79, "Cr": 1.38, "S": -1.14}, "mean_basin_volumes_Å3": {"Cs": 39.8, "Cr": 10.2, "S": 37.3}}, "ground_state": {"method": "r²SCAN+rVV10", "program": "our DFT code", "energy_above_hull_meV_per_atom": 0, "magnetic_order": "antiferromagnetic", "kind_of_order_is_decided_in_this_method": false}, "notes_on_the_results": {"notes": ["The remaining notes are on the crystal's structure and ground state.", "The magnetic order is undecided, since the lowest states are too close to rank with confidence. The spins lie 7.2 Å or more apart and hardly couple, so they would be paramagnetic at all but the lowest temperatures.", "The gap depends on the order: in r²SCAN+rVV10 and on the same k-points, another state, with a net moment of 2.0 μB per formula unit, has a gap that is 0.12 eV narrower."]}, "run_times": {"this_property": ["Our DFT code, r²SCAN+rVV10 single point with Bader charges (18 atoms, 72 k-points, spin-polarised): 38 s on 16 vCPUs (AMD EPYC)."]}}